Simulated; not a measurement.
{"formula": "Y2GeSe", "space_group": "R-3m", "property": "Bader charges", "method": {"name": "r²SCAN+rVV10, with Bader's analysis of the density", "program": "our DFT code", "known_error": "In our tests on over 100 crystals, our DFT code's and VASP's mean charges of an element differed by 0.01 e in the median, and by about 0.3 e at most, in perchlorates, where our DFT code's match a calculation with all the electrons."}, "notes": ["A Bader charge is not an oxidation state: in a salt it's usually smaller, and in an alloy it also counts how the atoms share the space.", "Our own script averages the atoms' charges, and gives any maximum of the density on a bond between two like atoms of a non-metal or metalloid to those atoms.", "Electrons between the atoms, as in an electride, count as an atom's unless the density has a maximum there."], "structure": {"cell": {"a": 4.113, "c": 20.314}, "sites": [["Y", "6c", 0, 0, 0.2547], ["Ge", "3a", 0, 0, 0], ["Se", "3b", 0, 0, 0.5]], "relaxed_in": "r²SCAN+rVV10", "starting_structure": "a calculated one from the Alexandria database"}, "values": {"mean_charges_e": {"Y": 1.76, "Ge": -2.04, "Se": -1.47}, "mean_basin_volumes_Å3": {"Y": 16.1, "Ge": 34.1, "Se": 33.0}}, "ground_state": {"method": "r²SCAN+rVV10", "program": "our DFT code", "energy_above_hull_meV_per_atom": 19, "magnetic_order": "none"}, "notes_on_the_results": {"notes": ["The remaining notes are on the crystal's structure and ground state.", "The crystal lies 19 meV per atom above another structure of this formula, one built by analogy with a form of Y₂GeS, in space group I4_1/amd."]}, "run_times": {"this_property": ["Our DFT code, r²SCAN+rVV10 single point with Bader charges (4 atoms, 2,048 k-points): 24 s on 4 vCPUs (AMD EPYC)."]}}